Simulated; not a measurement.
{"formula": "Sr4BiSe2I", "space_group": "P2/m", "property": "spin–orbit splittings at the band edges", "method": {"name": "r²SCAN with spin–orbit coupling", "program": "dft", "known_error": "In our tests on 11 semiconductors with no atom heavier than tellurium, r²SCAN's split-off energies were typically 5% under the measured ones (in Carrier and Wei, arXiv:cond-mat/0403409), while its gaps are usually too narrow, and its spin splittings have had only one test against measurement (Sakano et al., arXiv:1205.3005)."}, "notes": ["The bands, and so the gap, were made self-consistent with spin–orbit coupling, with no atom moved.", "The crystal has an inversion, which with time reversal keeps every level twofold, so no band's spins are split.", "The remaining notes are on the crystal's structure and ground state.", "The ground state's two gaps alone don't show whether spin–orbit coupling has inverted the bands.", "Without spin–orbit coupling, the gap in r²SCAN+rVV10 of a compound of Pb, Bi or Po can be far wider than the real one, as it is in PbTe and Bi₂Te₃.", "With spin–orbit coupling a gap in r²SCAN+rVV10 is usually too narrow, unless the bands are inverted, so it needn't be nearer the real one than the gap without."], "caution": "Some of these results are doubtful; see the notes after them.", "structure": {"cell": {"a": 7.911, "b": 4.617, "c": 7.998, "beta": 108.87}, "sites": [["Sr", "2m", 0.2277, 0, 0.7235], ["Sr", "2n", 0.2435, 0.5, 0.2642], ["Bi", "1a", 0, 0, 0], ["Se", "1f", 0, 0.5, 0.5], ["Se", "1g", 0.5, 0, 0.5], ["I", "1e", 0.5, 0.5, 0]], "relaxed_in": "r²SCAN+rVV10", "starting_structure": "a calculated one from the Alexandria database"}, "values": {"r²SCAN_gap_without_the_coupling_eV": 0.37, "r²SCAN_gap_with_the_coupling_eV": 0.12, "valence_top_at": "Γ", "conduction_bottom_at": "Γ", "valence_spin_splitting_meV": 0, "valence_spin_splitting_coefficient_α_eV_Å": 0, "conduction_spin_splitting_meV": 0, "conduction_spin_splitting_coefficient_α_eV_Å": 0}, "ground_state": {"method": "r²SCAN+rVV10", "program": "dft", "energy_above_hull_meV_per_atom": 50, "magnetic_order": "none"}, "notes_on_the_results": {"notes": ["In so narrow a gap the coupling may have inverted the bands, which this calculation doesn't check.", "Without the coupling, the valence edge at Γ has three levels within 970 meV. With it, the second pair of levels there lies 680 meV lower than the first, and the third 1.91 eV lower. The closest fit to one threefold level has a split-off energy of 1.42 eV. That doesn't count as a value, since levels so far apart may be unrelated, and fit by chance.", "Without the coupling, the conduction edge isn't a threefold level that lies clear of the other bands, so it gets no split-off energy."]}, "run_times": {"this_property": ["r²SCAN single point, 2 runs (8 atoms): 10 s (32 k-points) and 14 s (128 k-points) on 4 vCPUs (Intel Xeon).", "r²SCAN single point with band energies (8 atoms, 80 k-points, bands at 137 k-points): 6 s on 16 vCPUs (AMD EPYC).", "r²SCAN single point with band energies (8 atoms, 80 k-points, bands at 5 k-points): 17 s on 4 vCPUs (Intel Xeon).", "r²SCAN+SOC single point with band energies (8 atoms, 54 k-points, with a search for the band edges over many further k-points): 7 s on 16 vCPUs (AMD EPYC).", "Together these used 6.2 vCPU-minutes."]}}